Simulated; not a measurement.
{"formula": "CsVO(PO4)", "space_group": "P2_12_12_1", "property": "refractive index and optical absorption", "method": {"name": "r²SCAN+U by independent particles, moved to HSE06's gap, without excitons, local fields, phonons or spin–orbit coupling", "program": "dft", "known_error": "We have no test on magnets, and in our tests on 54 other crystals with direct gaps over 1.2 eV, it missed the refractive index measured below the gap by 3% on average."}, "notes": ["In a magnet one shift for all transitions is crude, and those within an ion's own shell, which colour many such crystals, are missing.", "The onsets share the error of HSE06's gap. In our tests on seven magnetic oxides of Ti or V, HSE06's gap was 0.9 to 2.2 eV wider than the measured one.", "The remaining notes are on the crystal's structure and ground state.", "r²SCAN+U can choose the wrong magnetic order, or give one to a crystal that really has none.", "A U can give moments to a compound with one d electron that really has none, as it does the metal SrVO₃, and VO₂, whose ions really pair."], "caution": "The crystal's structure or ground state is in some doubt; see the notes after the results.", "structure": {"cell": {"a": 7.391, "b": 7.702, "c": 9.758}, "sites": [["Cs", "4a", 0.1311, 0.1357, 0.336], ["V", "4a", 0.1113, 0.5691, 0.5399], ["P", "4a", 0.1579, 0.3647, 0.8446], ["O", "4a", 0.0129, 0.7529, 0.6586], ["O", "4a", 0.0507, 0.9588, 0.0257], ["O", "4a", 0.1557, 0.5062, 0.9587], ["O", "4a", 0.1739, 0.7409, 0.3934], ["O", "4a", 0.1922, 0.4442, 0.7041]], "relaxed_in": "r²SCAN+U (U = 1 eV on V)", "starting_structure": "a measured one from the Crystallography Open Database"}, "values": {"refractive_index_at_long_wavelengths": 1.65, "electronic_permittivity": 2.72, "refractive_index_at_589_nm": 1.67, "refractive_index_at_589_nm_by_polarisation": {"along a": 1.71, "along b": 1.64, "along c": 1.66}, "birefringence_at_long_wavelengths": 0.061, "birefringence_at_589_nm": 0.065, "abbe_number": 49, "onset_of_direct_absorption_at_1_per_μm_eV": 4.43, "onset_above_band_gap_eV": 0.06, "onset_of_direct_absorption_at_10_per_μm_eV": 6.43, "direct_absorption_at_589_nm_per_μm": 0, "efficiency_of_an_ideal_solar_cell_0.5_μm_thick_by_direct_absorption_percent": 0.0}, "ground_state": {"method": "r²SCAN+U", "program": "dft", "energy_above_hull_meV_per_atom": 0, "magnetic_order": "ferromagnetic", "kind_of_order_is_decided_in_this_method": false}, "notes_on_the_results": {"notes": ["Every transition is moved up by 1.68 eV, which makes the least direct gap 4.38 eV, as in HSE06. That is also its band gap.", "The transition across r²SCAN+U's least direct gap, at Γ, is forbidden or nearly so: its Kane energy 2|p|²/m is under 0.01 eV. The first transition at that point whose mean Kane energy is 1 eV or more lies 2.77 eV higher.", "Some polarisation reaches 1 per μm at 4.41 eV, and each has done so by 4.63 eV. But they don't all reach it at once until 5.48 eV. By axis, it is first reached at 4.62 eV along a, 4.50 eV along b and 4.41 eV along c.", "Up to 11 eV, the mean ε₂, smoothed, has peaks of 3.1 at 8.4 eV and 2.3 at 9.3 eV.", "The remaining notes are on the crystal's structure and ground state.", "The magnetic order is undecided, since the lowest states are too close to rank with confidence.", "The gap depends on the order: in r²SCAN+U and on the same k-points, another state, with opposed spins and no net moment, has a gap that is 0.07 eV wider."]}, "run_times": {"this_property": ["HSE06 single point with band energies (32 atoms, 3×3×3 k-mesh, bands at 9 k-points, spin-polarised): 1.9 min on 32 vCPUs (AMD EPYC).", "r²SCAN+U single point with independent-particle optics, 2 runs (32 atoms, 72 k-points, spin-polarised): 2.2 min (1 k-point for the optics, 75 empty bands) and 35 min (131 empty bands) on 16 vCPUs (AMD EPYC).", "Together these used 11 vCPU-hours."]}}